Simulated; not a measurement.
{"material": "amorphous Mg₀.₅Ta₀.₅O₁.₂₇N₀.₃₂ on 4H-SiC", "family": "amorphous insulators on GaN and silicon carbide", "design": {"channel": "4H-SiC", "host": "Mg", "guest": "Ta", "share": 0.5, "nitrogen": 0.2}, "what": "one cell of amorphous Mg₀.₅Ta₀.₅O₁.₂₇N₀.₃₂", "formula": "Mg21Ta21N13O54", "method": "Quenched from the melt with the learned potential PET-MAD, which also gave the vibrations, and relaxed with its cell in r²SCAN (our DFT code). The gap with vibrations is from one snapshot, so its difference from the gap at rest is noisy. A gap is at Γ. It passes over one filled level for every 20 anions, and up to as many empty ones that are spread over fewer than ten atoms. The optical permittivity is from r²SCAN in VASP.", "check_against_measurements": {"summary": "Barriers for holes were compared with 18 photoemission values from three groups, mostly of simple oxides on GaN. A change of insulator within one group's values was 0.63 eV off, against 1.03 eV for predicting no change, but among the metal oxides alone it was hardly better than predicting no change. Barriers for electrons failed the same check (1.6 eV off, no better than no change), and oxynitrides, the interface's own dipole and the other properties are unchecked.", "properties": {"barrier for holes": {"bar": "missed, with an error in a change of 0.63 eV, where 0.5 was allowed and predicting no change gives 1.03", "least_change_taken_as_resolved": "0.65 eV"}}, "failed": {"barrier for electrons": "an error in a change of 1.63 eV, against a bar of 0.50 and 1.60 for predicting no change"}}, "known_limit": "Against 12 measured cases on GaN and SiC, ten of this method's conduction edges were within about 0.8 eV, as often high as low. MgO's was about 3 eV too low, and that of an oxide of Al and Ti 1.5 eV too high. So a change in the barrier for electrons between insulators was no better than predicting none.", "caveats": ["By our own rule, a cell is partly crystallised if its cations' strongest Bragg peak is over half a perfect crystal's. Glassy ones have 0.15 to 0.4 of it, and some lie between.", "The hybrid's gaps of these glasses can miss those of real films by about 2 eV either way. Silica's is 9.9 eV against a measured 8.9 (Afanas'ev and Stesmans, 2000), and MgO's barriers on GaN are 2.3 eV for holes and 0.1 for electrons, against a measured 1.2 and 2.8 (Supardan and colleagues, 2019)."], "quench_ps": 14.7, "partly_crystallised": false, "density_g_cm3": 6.253, "optical_permittivity_zz": 3.998, "gap_ev": {"r2scan": 3.529, "hse06": 4.4, "dielectric_dependent_pbe0": 5.158, "dielectric_dependent_pbe0_with_vibrations": 5.034}, "cations": {"Mg": {"anions_around": 4.905, "median_bond_angstrom": 2.056}, "Ta": {"anions_around": 5.381, "median_bond_angstrom": 1.969}}, "largest_force_left_ev_angstrom": 0.036, "structure_from_learned_potential": {"lattice_angstrom": [[11.256, 0.0, 0.0], [0.0, 11.256, 0.0], [0.0, 0.0, 11.256]], "sites_fractional": [["Mg", 0.9671, 0.1123, 0.3853], ["O", 0.3767, 0.0178, 0.1513], ["Mg", 0.2132, 0.5371, 0.5328], ["O", 0.5498, 0.4657, 0.6687], ["O", 0.8692, 0.5702, 0.0402], ["O", 0.1309, 0.5089, 0.1662], ["O", 0.8178, 0.9557, 0.641], ["O", 0.6282, 0.0866, 0.0152], ["O", 0.615, 0.2064, 0.2492], ["Mg", 0.0425, 0.1991, 0.878], ["O", 0.2377, 0.8921, 0.8988], ["O", 0.311, 0.6976, 0.6226], ["O", 0.9835, 0.7802, 0.7713], ["O", 0.631, 0.3052, 0.9054], ["Mg", 0.8891, 0.2642, 0.646], ["Mg", 0.2103, 0.5319, 0.8168], ["O", 0.381, 0.6136, 0.8447], ["O", 0.2108, 0.3599, 0.4861], ["Mg", 0.6683, 0.0861, 0.364], ["Mg", 0.1924, 0.6336, 0.2837], ["Ta", 0.4977, 0.5825, 0.3665], ["O", 0.8318, 0.2724, 0.0656], ["O", 0.8886, 0.5398, 0.8083], ["O", 0.8809, 0.2621, 0.8302], ["O", 0.9452, 0.9679, 0.1798], ["O", 0.0262, 0.7275, 0.2391], ["O", 0.3233, 0.5906, 0.3974], ["Mg", 0.5487, 0.0205, 0.8517], ["O", 0.0477, 0.2719, 0.3545], ["Ta", 0.9847, 0.4171, 0.4043], ["O", 0.375, 0.2402, 0.329], ["O", 0.3145, 0.4616, 0.6753], ["N", 0.8726, 0.4407, 0.2792], ["O", 0.1111, 0.6462, 0.9232], ["Ta", 0.7445, 0.1913, 0.9202], ["Ta", 0.1755, 0.7881, 0.0069], ["Ta", 0.4385, 0.6, 0.687], ["O", 0.6007, 0.9803, 0.2417], ["O", 0.5679, 0.7158, 0.7342], ["O", 0.542, 0.9763, 0.6803], ["O", 0.438, 0.516, 0.1992], ["Ta", 0.8447, 0.8499, 0.5131], ["O", 0.1588, 0.1197, 0.9823], ["Mg", 0.3415, 0.7657, 0.4558], ["Ta", 0.1814, 0.3828, 0.0734], ["N", 0.2571, 0.1379, 0.522], ["O", 0.5331, 0.8736, 0.9382], ["O", 0.0605, 0.3624, 0.9621], ["N", 0.9524, 0.9245, 0.4063], ["Ta", 0.8563, 0.8979, 0.0628], ["Mg", 0.682, 0.0781, 0.6289], ["N", 0.2969, 0.0044, 0.6994], ["Ta", 0.9254, 0.6798, 0.8922], ["Ta", 0.774, 0.308, 0.22], ["Mg", 0.1393, 0.7547, 0.6797], ["N", 0.5716, 0.6196, 0.0042], ["O", 0.2169, 0.8106, 0.3423], ["Ta", 0.0681, 0.8811, 0.2897], ["Ta", 0.6163, 0.7439, 0.8968], ["O", 0.739, 0.81, 0.1485], ["Mg", 0.4558, 0.2982, 0.9342], ["N", 0.5434, 0.4203, 0.421], ["O", 0.8165, 0.1822, 0.3346], ["Ta", 0.1257, 0.0482, 0.6265], ["Ta", 0.5197, 0.1061, 0.1406], ["N", 0.4684, 0.7642, 0.3015], ["N", 0.3016, 0.7065, 0.0899], ["O", 0.1674, 0.9042, 0.1337], ["Ta", 0.4069, 0.5774, 0.0433], ["Mg", 0.8929, 0.4161, 0.9396], ["O", 0.8775, 0.6955, 0.5516], ["O", 0.6555, 0.6349, 0.2918], ["Mg", 0.702, 0.5742, 0.1289], ["O", 0.4539, 0.2527, 0.0998], ["O", 0.997, 0.145, 0.5627], ["O", 0.082, 0.549, 0.4032], ["Mg", 0.9648, 0.5745, 0.1843], ["Mg", 0.4976, 0.3449, 0.2484], ["Ta", 0.6264, 0.813, 0.2899], ["Mg", 0.3424, 0.8552, 0.21], ["Mg", 0.2075, 0.0801, 0.1411], ["Mg", 0.8991, 0.9413, 0.7945], ["O", 0.1115, 0.5817, 0.6729], ["O", 0.05, 0.0395, 0.7809], ["N", 0.3191, 0.4333, 0.9816], ["Ta", 0.5721, 0.3307, 0.5669], ["Mg", 0.5606, 0.8258, 0.5812], ["O", 0.9909, 0.805, 0.0159], ["N", 0.195, 0.2206, 0.7612], ["Ta", 0.4167, 0.0508, 0.5796], ["N", 0.6858, 0.8619, 0.4457], ["N", 0.4425, 0.2424, 0.6479], ["O", 0.1437, 0.0644, 0.312], ["O", 0.8549, 0.0267, 0.9561], ["Mg", 0.9437, 0.5663, 0.643], ["O", 0.5667, 0.1272, 0.4984], ["O", 0.7013, 0.0937, 0.7963], ["O", 0.7208, 0.2617, 0.6042], ["O", 0.1112, 0.8939, 0.581], ["Ta", 0.2619, 0.0715, 0.8538], ["O", 0.6549, 0.411, 0.1711], ["O", 0.511, 0.6585, 0.5223], ["Ta", 0.2825, 0.2911, 0.6343], ["Ta", 0.2219, 0.2196, 0.3706], ["O", 0.4125, 0.1258, 0.8951], ["O", 0.9248, 0.4116, 0.5594], ["O", 0.4202, 0.9135, 0.4909], ["O", 0.2011, 0.2575, 0.1789], ["N", 0.7845, 0.7846, 0.907]]}, "structure_after_r2scan": {"lattice_angstrom": [[11.155, 0.005, 0.181], [0.005, 11.026, 0.059], [0.181, 0.059, 11.568]], "sites_fractional": [["Mg", 0.9671, 0.1162, 0.3936], ["O", 0.3802, 0.0159, 0.1516], ["Mg", 0.2125, 0.54, 0.534], ["O", 0.5486, 0.4611, 0.6609], ["O", 0.8699, 0.5711, 0.0385], ["O", 0.1331, 0.5073, 0.1645], ["O", 0.8164, 0.9514, 0.6389], ["O", 0.6244, 0.0811, 0.0133], ["O", 0.6196, 0.2075, 0.248], ["Mg", 0.0403, 0.1993, 0.8818], ["O", 0.2387, 0.8988, 0.9047], ["O", 0.3095, 0.6991, 0.6176], ["O", 0.9828, 0.7831, 0.7725], ["O", 0.633, 0.3041, 0.9038], ["Mg", 0.8882, 0.2679, 0.6514], ["Mg", 0.21, 0.5325, 0.8168], ["O", 0.3816, 0.6156, 0.8364], ["O", 0.221, 0.361, 0.4837], ["Mg", 0.6709, 0.0881, 0.3647], ["Mg", 0.1911, 0.6303, 0.2854], ["Ta", 0.4981, 0.5798, 0.3695], ["O", 0.8297, 0.2717, 0.0623], ["O", 0.8845, 0.5411, 0.8111], ["O", 0.8821, 0.2651, 0.8305], ["O", 0.9363, 0.9629, 0.181], ["O", 0.0279, 0.724, 0.2375], ["O", 0.3227, 0.5931, 0.398], ["Mg", 0.5501, 0.0194, 0.8512], ["O", 0.0537, 0.2755, 0.3638], ["Ta", 0.981, 0.4214, 0.4057], ["O", 0.3796, 0.2267, 0.3233], ["O", 0.3125, 0.4614, 0.6736], ["N", 0.8786, 0.4409, 0.2768], ["O", 0.1122, 0.6494, 0.9211], ["Ta", 0.7475, 0.1888, 0.92], ["Ta", 0.1742, 0.7902, 0.0085], ["Ta", 0.4374, 0.5985, 0.6825], ["O", 0.6123, 0.9809, 0.2405], ["O", 0.5735, 0.7126, 0.7264], ["O", 0.5409, 0.9783, 0.6824], ["O", 0.4361, 0.5163, 0.2015], ["Ta", 0.8465, 0.8487, 0.5127], ["O", 0.1651, 0.131, 0.9826], ["Mg", 0.3398, 0.7716, 0.4517], ["Ta", 0.1793, 0.3788, 0.0719], ["N", 0.254, 0.1335, 0.5256], ["O", 0.5256, 0.8671, 0.9294], ["O", 0.0583, 0.3646, 0.9639], ["N", 0.9515, 0.9273, 0.403], ["Ta", 0.8512, 0.8975, 0.0647], ["Mg", 0.685, 0.0783, 0.633], ["N", 0.2911, 0.0002, 0.7021], ["Ta", 0.9246, 0.6814, 0.892], ["Ta", 0.7773, 0.3108, 0.2168], ["Mg", 0.1393, 0.7547, 0.6814], ["N", 0.5707, 0.6146, 0.001], ["O", 0.2162, 0.8116, 0.3371], ["Ta", 0.066, 0.8814, 0.2855], ["Ta", 0.6123, 0.7377, 0.8875], ["O", 0.7363, 0.7957, 0.1477], ["Mg", 0.4588, 0.3007, 0.938], ["N", 0.5408, 0.4149, 0.4197], ["O", 0.8194, 0.188, 0.336], ["Ta", 0.1179, 0.0479, 0.6343], ["Ta", 0.524, 0.1054, 0.1439], ["N", 0.4703, 0.7691, 0.303], ["N", 0.3016, 0.7086, 0.0873], ["O", 0.1627, 0.9092, 0.1311], ["Ta", 0.4073, 0.5741, 0.0499], ["Mg", 0.8897, 0.4172, 0.9418], ["O", 0.8805, 0.6913, 0.5487], ["O", 0.6562, 0.6313, 0.2961], ["Mg", 0.7012, 0.5878, 0.127], ["O", 0.4616, 0.2548, 0.0992], ["O", 0.9934, 0.1455, 0.5671], ["O", 0.0836, 0.5509, 0.4071], ["Mg", 0.9654, 0.5739, 0.1762], ["Mg", 0.4999, 0.3456, 0.2457], ["Ta", 0.6312, 0.8124, 0.2942], ["Mg", 0.3439, 0.8498, 0.2057], ["Mg", 0.2114, 0.0844, 0.1391], ["Mg", 0.8834, 0.9423, 0.796], ["O", 0.1092, 0.5786, 0.6761], ["O", 0.0412, 0.0387, 0.7856], ["N", 0.321, 0.4334, 0.9828], ["Ta", 0.5732, 0.3238, 0.5618], ["Mg", 0.5625, 0.8242, 0.5796], ["O", 0.9866, 0.8045, 0.017], ["N", 0.1883, 0.2219, 0.7587], ["Ta", 0.4161, 0.0508, 0.5856], ["N", 0.6894, 0.8611, 0.4456], ["N", 0.4385, 0.2402, 0.6449], ["O", 0.1454, 0.0643, 0.312], ["O", 0.857, 0.032, 0.963], ["Mg", 0.9401, 0.5654, 0.6475], ["O", 0.5719, 0.1307, 0.5007], ["O", 0.7115, 0.0845, 0.7992], ["O", 0.7218, 0.2596, 0.6093], ["O", 0.1019, 0.8937, 0.5837], ["Ta", 0.263, 0.0771, 0.8505], ["O", 0.6595, 0.4184, 0.1732], ["O", 0.5131, 0.6562, 0.5186], ["Ta", 0.2784, 0.291, 0.6312], ["Ta", 0.2259, 0.2136, 0.3748], ["O", 0.4141, 0.1312, 0.8867], ["O", 0.9197, 0.4144, 0.5587], ["O", 0.425, 0.915, 0.495], ["O", 0.2036, 0.2593, 0.1822], ["N", 0.7798, 0.7881, 0.9071]]}, "run_times": ["r²SCAN and HSE06 on the channel's crystal in our DFT code (8 atoms): 8 s on 16 vCPUs (Intel Xeon).", "melt, quench and vibrations of the glass with PET-MAD, 6 runs (109 atoms): 1,885 to 2,444 s each on 4 vCPUs (AMD EPYC).", "r²SCAN relaxation of the glass in our DFT code, 6 runs (109 atoms): 265 to 553 s each on 16 vCPUs (Intel Xeon).", "levels of the glass in our DFT code, once with HSE06 and twice with dielectric-dependent PBE0, 6 runs (109 atoms): 301 to 1,048 s each on 16 vCPUs (Intel Xeon).", "melt and quench of the insulator on the channel with PET-MAD, 10 runs (283 atoms): 1,303 to 3,992 s each on 16 vCPUs (AMD EPYC).", "r²SCAN relaxation of the stack in our DFT code, 10 runs (379 atoms): 223 to 575 s each on 16 vCPUs (Intel Xeon)."]}